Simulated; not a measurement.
{"formula": "Ba3Ru4Ga4", "space_group": "I-43m", "property": "Mössbauer parameters", "of": {"nucleus": "99Ru"}, "method": {"name": "r²SCAN", "program": "dft", "known_error": "In our tests its isomer shifts missed 11 measured ones by 0.06 mm/s on average, of a range of 1.9."}, "notes": ["The parameters are for atoms at rest. Velocities are for the γ ray of 89.4 keV. The coupling is eQVzz, for the excited level's tabulated quadrupole moment Q of +231 mb (Stone, IAEA, INDC(NDS)-0833, 2021).", "The isomer shift is against Ru metal, from the density at the nucleus by a straight line that is fitted to the measured shifts of 11 sites. Four of those are complex ions, which we calculated in salts of our own choice. We haven't compared this nucleus's calculated couplings with measured ones."], "values": {"sites": {"Ru": {"isomer_shift_mm_per_s": -0.28, "quadrupole_coupling_mm_per_s": -0.6, "Vzz_1e21_V_per_m2": -7.77, "asymmetry": 0, "Vzz_axis": "along ⟨111⟩ (towards a neighbouring Ga)"}}}, "structure": {"cell": {"a": 7.917}, "sites": [["Ba", "6b", 0, 0.5, 0.5], ["Ru", "8c", 0.1201, 0.1201, 0.1201], ["Ga", "8c", 0.3065, 0.3065, 0.3065]], "relaxed_in": "r²SCAN", "starting_structure": "a calculated one from the Alexandria database"}, "ground_state": {"method": "r²SCAN", "program": "dft", "energy_above_hull_meV_per_atom": 75, "magnetic_order": "none"}, "notes_on_the_results": {"notes": ["By Löwdin's projections, Ru's d orbitals hold 7.45 electrons, and dxy + dx²−y² − (dxz + dyz)/2 − dz² is +0.17, with z along the axis of Vzz. These counts move charge from anions to cations, so they compare only between sites with like neighbours, and to about 0.03 electron. A positive imbalance makes Vzz more positive, but uneven p orbitals, which aren't counted, often outweigh it."]}, "run_times": {"this_property": ["r²SCAN single point with electric field gradients, 2 runs (11 atoms): 41 s (8×8×8 k-mesh) and 58 s (10×10×10 k-mesh) on 4 vCPUs (Intel Xeon).", "r²SCAN single point (11 atoms, 8×8×8 k-mesh): 48 s on 4 vCPUs (Intel Xeon).", "Together these used 9.8 vCPU-minutes."]}}